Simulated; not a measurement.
{"formula": "Ce3Ga3Ge2O10S3", "space_group": "P-62c", "property": "relaxed structure and ground state", "method": {"name": "SCAN", "program": "VASP 6.6.1", "in_general": "The crystal is relaxed with density functional theory in VASP, a plane-wave PAW code, using SCAN, a meta-GGA functional, with spin. DFT starts from a learned potential's guess (PET-MAD or PET-OMat) where that lies near the starting structure, and from the starting structure too where the guess goes far. A few collinear magnetic orders are tried wherever a moment survives, and the relaxation keeps the starting symmetry unless such an order lowers it. All this is at 0 K, for perfectly ordered crystals, without zero-point energy, spin–orbit coupling, a Hubbard U or long-range dispersion forces. VASP gives the energies, forces and stresses, and our own optimiser moves the atoms and the cell, with the stress corrected for the finite cutoff.", "caveats": ["The starting structure is from Yan et al., Dalton Transactions, 2025, doi:10.1039/d5dt01100k."]}, "notes": ["Ce's 4f electrons are in the valence. Functionals often place such levels poorly, and we haven't tested SCAN on them."], "values": {"volume_Å3_per_atom": 15.56, "density_g_per_cm3": 5.24, "formation_energy_eV_per_atom": -2.323, "band_gap_eV": 0.57, "magnetic_order": "antiferromagnetic", "net_spin_moment_μB_per_formula_unit": 0.0, "largest_atomic_spin_moment_μB": 0.92}, "structure": {"cell": {"a": 10.113, "c": 7.377}, "sites": [["Ce", "6h", 0.0246, 0.3822, 0.25], ["Ga", "6g", 0.8103, 0, 0], ["Ge", "4f", "1/3", "2/3", 0.0081], ["O", "2c", "1/3", "2/3", 0.25], ["O", "6g", 0.1766, 0, 0], ["O", "12i", 0.1601, 0.5037, 0.5374], ["S", "6h", 0.0177, 0.6915, 0.25]], "relaxed_in": "SCAN", "starting_structure": "a measured one, from a paper's table", "before_relaxation": {"space_group": "P-62c", "cell": {"a": 10.099, "c": 7.474}, "sites": [["Ce", "6h", 0.0232, 0.3805, 0.25], ["Ga", "6g", 0.8097, 0, 0], ["Ge", "4f", "1/3", "2/3", 0.0131], ["O", "2c", "1/3", "2/3", 0.25], ["O", "6g", 0.177, 0, 0], ["O", "12i", 0.1599, 0.5038, 0.5337], ["S", "6h", 0.014, 0.6902, 0.25]]}}, "notes_on_the_results": {"notes": ["Relaxed Ce₃Ga₃Ge₂O₁₀S₃: space group P-62c, 42 atoms in the primitive cell, 15.56 Å³ per atom, 5.24 g/cm³", "Neighbours: Ce has 7 O at 2.32 to 3.01 Å and 2 S at 3.16 and 3.19 Å [1 more S at 3.82 Å]. Ga has 2 O at 1.86 Å (113° apart) and 2 S at 2.26 Å [GaO₂S₂ tetrahedron, angles 105 to 113°]. Ge has 4 O (3 at 1.74 and 1 at 1.78 Å) [GeO₄, with angles of 101 and 116°]. O1 has 2 Ge at 1.78 Å (180° apart) and 3 Ce at 3.01 Å. O2 has 2 Ga at 1.86 Å (127° apart) and 2 Ce at 2.70 Å. O3 has 1 Ge at 1.74 Å and 2 Ce at 2.32 and 2.49 Å. S has 2 Ga at 2.26 Å (110° apart) and 2 Ce at 3.16 and 3.19 Å. The shortest Ga–Ga distance is 3.32 Å, Ce–Ge 3.50 Å, Ge–Ge 3.57 Å, Ce–Ga 3.64 Å and Ce–Ce 3.71 Å.", "Formation energy: −2.323 eV per atom, from fcc Ce (space group Fm-3m), α-Ga (space group Cmce), Ge (space group Fd-3m), O₂ molecules and orthorhombic S₈ (space group Fddd).", "Magnetism: antiferromagnetic, with no net moment. Spins are opposed in all of the Ce–Ce pairs at 3.71 Å and in none at 5.21 Å. The spins form alternating (001) layers, 3.7 Å apart. The moments within atomic spheres, whose radii are about 0.4 of each atom's shortest bond and so grow with it, are Ce ±0.92 μB. A doubled cell would be over our limit of 80 atoms, so spins that are one cell apart were parallel in every start.", "This is the lowest state found from four collinear starts. On the structure relaxed from parallel spins, rougher runs with fewer k-points give the states these energies in meV per Ce, by the share of Ce–Ce pairs that are opposed: this order (all at 3.71 Å and none at 5.21 Å), −0.4; parallel, 0; none at 3.71 Å and 2/3 at 5.21 Å, +0.2; no moments, +520. With the full k-points, and relaxed only where that promised a gain, this state lies 1.0 meV per Ce below parallel spins. Relaxing this order promised next to no gain, so its structure is the one to which the parallel start relaxed. In the list, the state at +520 is a metal.", "Band gap (SCAN): 0.57 eV. Whether it is direct is left open, since the calculated cell is nearly 2 copies of a smaller one, whose bands it folds together."]}, "run_times": {"this_calculation": ["The learned potential PET-MAD, first guess at the structure, which DFT may not use (42 atoms): 15 s on 4 vCPUs (AMD EPYC).", "VASP, SCAN single point, 7 runs (42 atoms, spin-polarised): from 36 min (3×3×3 k-mesh, light settings) to 3.7 h (36 k-points) on 16 vCPUs, summing to 12 h.", "VASP, SCAN single point (42 atoms, 3×3×3 k-mesh, light settings): 61 min on 4 vCPUs (AMD EPYC).", "The learned potential PET-OMat, finite-difference Hessian to precondition DFT's relaxation (42 atoms): 13 s on 4 vCPUs (AMD EPYC).", "VASP, SCAN relaxation (42 atoms, 36 k-points, spin-polarised, 6 steps): 4.0 h on 32 vCPUs (AMD EPYC).", "VASP, SCAN single point, unfinished (42 atoms, 36 k-points, spin-polarised): 6.0 h on 16 vCPUs (AMD EPYC).", "VASP, SCAN single point with band energies (42 atoms, 36 k-points, bands at 76 k-points, spin-polarised): 2.1 h on 32 vCPUs (AMD EPYC).", "Together these used 483 vCPU-hours."]}}